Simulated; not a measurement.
{"formula": "RbCeNiSe3", "space_group": "Cmcm", "property": "Bader charges", "method": {"name": "r²SCAN+rVV10, with Bader's analysis of the density", "program": "our DFT code", "known_error": "In our tests on over 100 crystals, our DFT code's and VASP's mean charges of an element differed by 0.01 e in the median, and by about 0.3 e at most, in perchlorates, where our DFT code's match a calculation with all the electrons."}, "notes": ["A Bader charge is not an oxidation state: in a salt it's usually smaller, and in an alloy it also counts how the atoms share the space.", "Our own script averages the atoms' charges, and gives any maximum of the density on a bond between two like atoms of a non-metal or metalloid to those atoms.", "The remaining notes are on the crystal's structure and ground state.", "r²SCAN leaves the 4f electron of trivalent Ce at the Fermi level, which can make an insulator a metal. A partly filled 4f shell has several states in r²SCAN, and a calculation can end in one that is up to 0.1 eV per atom above the lowest.", "r²SCAN's large moments can open a gap in a chalcogenide or pnictide of Fe, Co or Ni that is really a metal, as FeSe is, though a real gap may also be over twice as wide.", "r²SCAN+rVV10 can choose the wrong magnetic order, or give one to a crystal that really has none."], "caution": "The crystal's structure or ground state is in some doubt; see the notes after the results.", "structure": {"cell": {"a": 4.134, "b": 14.727, "c": 10.901}, "sites": [["Rb", "4c", 0, 0.2597, 0.25], ["Ce", "4a", 0, 0, 0], ["Ni", "4c", 0, 0.5361, 0.25], ["Se", "4c", 0, 0.9449, 0.25], ["Se", "8f", 0, 0.3739, 0.5663]], "relaxed_in": "r²SCAN+rVV10", "starting_structure": "a calculated one from the Alexandria database"}, "values": {"mean_charges_e": {"Rb": 0.81, "Ce": 1.8, "Ni": 0.42, "Se": -1.01}, "mean_basin_volumes_Å3": {"Rb": 27.6, "Ce": 19.4, "Ni": 14.6, "Se": 34.8}}, "ground_state": {"method": "r²SCAN+rVV10", "program": "our DFT code", "energy_above_hull_meV_per_atom": 53, "magnetic_order": "antiferromagnetic"}, "notes_on_the_results": {"notes": ["The remaining notes are on the crystal's structure and ground state.", "In its magnetic order, a distortion strains the crystal by up to 0.4% and shifts atoms by up to 0.08 Å, which is averaged out in the structure that is given."]}, "run_times": {"this_property": ["Our DFT code, r²SCAN+rVV10 single point with Bader charges (24 atoms, 72 k-points, spin-polarised): 20 min on 32 vCPUs (Intel Xeon)."]}}